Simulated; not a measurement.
{"film": "amorphous In–Ga–Zn oxide (In:Ga:Zn = 1:1:4)", "defect": "one Cl in place of an O", "series": "Cl atoms in place of O in amorphous In–Ga–Zn oxide (In:Ga:Zn = 1:1:4), from site to site", "method": "Plane-wave PAW DFT in our DFT code, at the one k-point (¼, ¼, ¼) and at the film's own fixed lattice. r²SCAN found the structures, with the middle of a smooth cutoff at 330 eV in the searches and then at 540 eV. HSE06, DD-PBE0 and HISS are single points at those structures, at 510 eV. DD-PBE0 has 1/ε∞ = 0.272 of exact exchange, by the film's calculated ε∞, and HISS is a double range-separated hybrid. An even number of electrons was relaxed without spin, and then tested for a lower magnetic state in r²SCAN, but not in the hybrids. \"HSE06, relaxed\" is no single point, but has each structure converged again in HSE06. At each charge DFT relaxed starting structures about the site. Where a first round of those gave a form of the wanted sort, with an even number of electrons, a learned potential proposed more. The lowest form of that sort was taken, which needn't be the lowest in the cell. Where hops were searched, it then settled, step by step, into any lower minimum that it reaches with its charge kept, either over less than 0.2 eV or, if that minimum is no hop away, by a way no higher than its lowest hop. The film wasn't annealed about it. At +1 it's the ion Cl⁻ at the chosen O's site, or within 2.5 Å of it. At −1, r²SCAN searched for a form that traps two further electrons on metals, of which one lies within 4.2 Å of that site or of the ion. Where there is none, or the level (+1/−1) lies over the conduction edge, it's a shallow donor as far as this search shows, and any such trap is at most metastable. Its starts had the ion at or beside its site, so that form and level are for an ion that has had no time to diffuse away. Parting into a neutral vacancy and a distant ion is often lower, and is estimated apart, where both were calculated. That adds the vacancy's formation energy to that of the added ion that is its cell's lowest in r²SCAN, with no interaction or barrier. Charge 0 wasn't searched, since all three traps of one electron that we tested gave it to the band in a larger cell. A formation energy has the Fermi level at the same method's conduction edge, counts Cl from ½Cl₂ and O from ½O₂ at rest, and has Kumagai and Oba's correction for a charge's images. A level (q/q′) is the Fermi level at which those charges' lowest forms tie. Unless they say otherwise, levels are counted from the same method's conduction edge in the perfect cell, with its atoms at rest, so a positive one is in the band. The valence edge is that cell's highest filled level, and a level under it means that the holes would rather be in the band. Two charges' forms may lie at different places, and what is calculated from both then includes the energy of that move. The edges are from a 2×2×2 mesh through Γ. Electrons that spread over more than a quarter of the atoms are the band's, and give no value. Atoms' charges and spins, lengths and harmonic wavenumbers are r²SCAN's, the last with all but the defect's own atoms held. A free energy adds the ideal gases, those atoms' modes and an O₂'s spin states, less the chosen O's three modes for each O of the film that those atoms include or replace, and no other change in the film's vibrations or edges. To see whether the glass itself had relaxed, each of r²SCAN's forms was undone and relaxed, which can miss a gain. A form one hop away wasn't, and may include one. It's the end of a hop that was recorded, and others may end lower. In, Ga and Zn count as bonded to O, F or N within 2.65, 2.35 and 2.5 Å, and to Cl within 0.35 more. Two anions are bonded within 2.1 Å, or 2.3 with Cl. A metal's count of O leaves out an added O₂. Its bond to O is broken or made if it passes that length by 0.15 Å on both sides. Coordinates are in Å from the middle of the defect's anions, or from the O that has most of a lone hole, as are a form's distances to the chosen site and to other forms. The film's change leaves out any atom that is added or taken out, with its bonds.", "film's_making": "The film is modelled by 6 cubic, periodic and stoichiometric cells of 156 atoms, with no surface and no hydrogen of their own. A learned potential cooled each from a melt, at 10 K/ps from 1,900 to 700 K, at no pressure. 2 more of this film's cells were dropped for beginning to crystallise. r²SCAN relaxed the cells to zero pressure, though a cube keeps a shear stress of about 1 GPa, and aged them: it put a vacancy (neutral, and +2) or a proton at each O, or a hydride beside each metal atom, relaxed, undid that and relaxed again, and kept any form that was over 0.04 eV lower with no O–O or metal–metal bond. A wider search can still find lower ones. A sputtered or ALD film isn't made so, and its structure may differ.", "known_errors": "At 30 sites of ten such defects in three compositions, r²SCAN's search was repeated with up to twice the starts and other random shakes. Of their 55 forms, 51 kept their energy within 0.05 eV. The other four differed by 0.3 to 0.5 eV (20 to 35% of r²SCAN's mean gap), two each way, so a search can miss a lower form. The two that fell were among the five traps beside F or Cl, so the level (+1/−1) may well be too high, there by 0.15 eV. In cells four times as large, relaxed again in r²SCAN at the lower cutoff and with no new search, 55 formation energies moved by 0.13 eV, and 39 levels by 0.12 (root mean squares; both about 9% of that gap). Those of charged added O, of two holes and of two trapped electrons moved by up to 0.5. At the same structures, 16 r²SCAN levels differed in VASP by 0.04 eV, and 47 formation energies by 0.08 (root mean squares; 3 and 6% of that gap). At 15 sites this defect's formation energy at +1 was higher there, by 0.13 eV (9%) on average, for a reason that we haven't traced. From each method's conduction edge, 27 two-electron levels of added O, and of N, F or Cl in an O's place, lay on average 0.60 eV higher in r²SCAN than in the RPA with G₀W₀'s edge, and 0.42 higher in HSE06 (20 and 14% of G₀W₀'s gap). DD-PBE0's and HISS's differed from the RPA's by 2 and 4% of it (root mean squares).", "lab_check": "No energy or level of this defect in an amorphous film was compared with a measurement, so those and their trends with composition are unchecked. In crystals, the enthalpies of making ZnCl₂, GaCl₃ and InCl₃ from their metals' oxides and Cl₂, with O₂ given off, were compared with measured ones, at 298 K and with r²SCAN's harmonic modes. HSE06's were 0.06 eV off for each Cl (a root mean square; 25% of these small enthalpies), within our bar of 0.2 eV, r²SCAN's 28%, DD-PBE0's 24% and HISS's 9%. HSE06's changes between metals were off by 12% of the measured changes, within our bar of 50%. None has dispersion, which would lower these open crystals, so errors may cancel there. HSE06's gap of amorphous InGaZnO₄ is 21% under measured ones, and DD-PBE0's and HISS's are 8 to 9% over.", "cell": {"atoms": "In12 Ga12 Zn48 O84", "side_Å": 12.46, "film's_density_g/cm³": 5.7}, "site": "cell 3, site 145 (GaZn2), an O that was chosen at random, apart from its cell's others", "that_O_in_the_perfect_film": {"its_metals_(and_how_many_O_each_has)": "Ga at 1.82 Å (4 O), Zn at 1.90 Å (4 O), Zn at 1.94 Å (4 O)", "Bader_charge_e": -1.29, "electron's_potential_energy_over_the_mean_at_O_eV": -0.02, "atoms_within_3.5_Å_of_it_xyz": "O 0.00 0.00 0.00; Ga -1.81 -0.22 -0.03; Zn 0.75 0.76 -1.57; Zn 0.62 0.94 1.58; O -2.58 1.41 -0.42; O -2.32 -1.30 -1.43; O -2.40 -0.99 1.56; O -1.06 1.96 2.09; O 0.36 -0.22 3.25; O 2.27 1.93 -1.37; O 2.12 2.04 1.47; Ga -1.78 2.77 0.58; O 1.86 -0.43 -2.79; Zn -1.20 -2.94 -1.16; Zn -1.64 -0.30 -2.95; Zn -1.65 0.24 2.99; O -0.36 1.15 -3.20"}, "cell's_gap_eV": {"r²SCAN": 1.22, "HSE06": 2.38, "DD-PBE0": 3.29, "HISS": 3.27, "HSE06, relaxed": 2.44}, "calculated_static_permittivity_in_the_correction": 12.2, "charges": [{"charge": "+1", "starting_structures": "26", "it_is": "a chloride ion", "its_anions": [{"atom": "Cl", "its_metals_(and_how_many_O_each_has)": "Zn at 2.32 Å (3 O), Ga at 2.34 Å (3 O), Zn at 2.62 Å (3 O)", "Bader_charge_e": -0.63}], "from_the_chosen_site_Å": 0.53, "film's_change": {"furthest_move": "Zn by 0.61 Å", "move_over_0.5_Å": "1 Zn"}, "atoms_within_3.5_Å_xyz": "Cl 0.00 0.00 0.00; Zn 0.47 1.34 -1.84; Ga -2.33 0.13 -0.11; Zn 0.43 1.60 2.02; O -2.67 -0.92 -1.54; O -2.80 -0.59 1.48; O 0.01 0.16 3.26; Zn -1.55 -2.59 -1.26; O -1.32 -2.97 0.52; O 1.56 0.01 -2.91; O 1.87 -2.28 1.53; O -2.75 1.82 -0.59; O -1.39 2.34 2.02; O 1.98 2.39 -1.46; O 1.85 2.57 1.40; Zn 3.13 -1.49 0.27", "its_own_atoms'_wavenumbers_cm⁻¹": [246, 224, 154], "formation_energy_eV": {"r²SCAN": 1.29, "HSE06": 1.67, "DD-PBE0": 2.04, "HISS": 2.06, "HSE06, relaxed": 1.7}, "of_which_the_images'_correction_in_r²SCAN_eV": 0.11, "to_add_for_a_free_energy_eV": {"against": "1 bar of Cl₂ and 0.2 bar of O₂", "100 °C": -0.05, "250 °C": -0.07}}, {"charge": "−1", "starting_structures": "36, of which 23 shared their charge with a band, or had no bond to hold it", "it_is": "a chloride ion, with two electrons trapped near it", "its_anions": [{"atom": "Cl", "its_metals_(and_how_many_O_each_has)": "Zn at 2.28 Å (3 O), Zn at 2.37 Å (3 O)", "Bader_charge_e": -0.67}], "trapped_electrons": {"of_the_highest_filled_level": "Zn with 3 O has 12% (and gains 0.37 e), Ga with 3 O has 11% (and gains 0.58 e), Zn with 3 O has 10% (and gains 0.29 e)", "closest_of_those_metals": "Zn–Ga at 2.49 Å, against 2.93 in the perfect film"}, "from_the_chosen_site_Å": 0.8, "film's_change": {"furthest_move": "O by 1.98 Å", "move_over_0.5_Å": "1 O and 1 Ga", "bonds_broken": "2 Zn–O", "bonds_made": "1 Zn–O"}, "atoms_within_3.5_Å_xyz": "Cl 0.00 0.00 0.00; Zn 0.16 1.29 -1.87; Zn 0.14 1.56 1.78; Ga -2.96 -0.04 -0.61; O 1.58 -2.27 1.46; Zn 2.80 -1.43 0.17; O -0.27 0.23 3.16; Zn -1.86 -2.15 -1.46; O 1.31 0.07 -3.03; Zn 1.27 -0.97 2.89; O 1.63 2.44 -1.54; O -3.04 -0.56 1.22; O 1.59 2.62 1.35; O -1.63 -2.95 0.24; O 3.43 0.32 -0.22; O -1.63 2.41 1.90", "its_own_atoms'_wavenumbers_cm⁻¹": [256, 206, 130], "trapped_electrons'_Kohn–Sham_level_from_the_conduction_edge_eV": {"r²SCAN": -0.7, "HSE06": -1.5, "DD-PBE0": -2.36, "HISS": -2.17, "HSE06, relaxed": -1.47}, "formation_energy_eV": {"r²SCAN": 2.43, "HSE06": 2.38, "DD-PBE0": 1.99, "HISS": 2.19, "HSE06, relaxed": 2.34}, "of_which_the_images'_correction_in_r²SCAN_eV": 0.11, "to_add_for_a_free_energy_eV": {"against": "1 bar of Cl₂ and 0.2 bar of O₂", "100 °C": -0.06}}], "between_the_charges'_forms_in_r²SCAN_Å": {"+1 and −1": 0.3}, "levels_from_the_conduction_edge_eV": {"(+1/−1)": {"r²SCAN": 0.57, "HSE06": 0.35, "DD-PBE0": -0.02, "HISS": 0.07, "HSE06, relaxed": 0.32}}, "stablest_of_these_charges_at_the_conduction_edge,_before_any_hop": {"r²SCAN": "+1", "HSE06": "+1", "DD-PBE0": "−1", "HISS": "+1", "HSE06, relaxed": "+1"}, "those_methods_agree_on_it": false, "formation_energy_of_this_site's_bare_vacancy,_before_any_settling_elsewhere,_by_charge_eV": {"+2": {"r²SCAN": 3.9, "HSE06": 4.26, "DD-PBE0": 5.06, "HISS": 5.24, "HSE06, relaxed": 4.32}, "0": {"r²SCAN": 3.75, "HSE06": 3.62, "DD-PBE0": 3.69, "HISS": 4.15, "HSE06, relaxed": 3.61}}, "energy_of_filling_it_from_½Cl₂,_with_electrons_at_the_conduction_edge_eV": {"from charge 0 to +1": {"r²SCAN": -2.46, "HSE06": -1.95, "DD-PBE0": -1.65, "HISS": -2.08, "HSE06, relaxed": -1.91}, "from charge +2 to +1": {"r²SCAN": -2.61, "HSE06": -2.58, "DD-PBE0": -3.02, "HISS": -3.18, "HSE06, relaxed": -2.62}}, "if_it_parts_into_that_vacancy_and_a_distant_ion": {"added_ions_compared_in_this_cell": 1, "formation_energy_of_the_lowest_at_−1_eV": {"r²SCAN": -0.98, "HSE06": -0.84, "DD-PBE0": -1.27, "HISS": -1.34, "HSE06, relaxed": -0.87}, "its_sum_with_the_neutral_vacancy's_eV": {"r²SCAN": 2.78, "HSE06": 2.78, "DD-PBE0": 2.42, "HISS": 2.81, "HSE06, relaxed": 2.74}, "that_sum_over_the_searched_form_at_−1_eV": {"r²SCAN": 0.35, "HSE06": 0.4, "DD-PBE0": 0.43, "HISS": 0.61, "HSE06, relaxed": 0.4}, "level_(+1/−1)_with_that_sum,_from_the_conduction_edge_eV": {"r²SCAN": 0.74, "HSE06": 0.55, "DD-PBE0": 0.19, "HISS": 0.37, "HSE06, relaxed": 0.52}}, "repeats": [{"method": "Exact exchange with RPA correlation in our DFT code, on r²SCAN's orbitals, with a screening cutoff of 200 eV and at the same k-point and structures. The program warns of so coarse a mesh, but in one InGaZnO₄ cell a 2×2×2 one moved a level and two barriers of vacancies or H by under 0.01 eV (about 1% of a barrier). The gap and the edge are G₀W₀'s, on r²SCAN, with a 2×2×2 mesh and a screening cutoff of 100 eV, and the images' correction is r²SCAN's.", "cell's_gap_eV": 2.86, "level_(+1/−1)_from_the_conduction_edge_eV": 0.07}], "notes": ["In r²SCAN, HSE06, HISS and relaxed HSE06 it's a shallow donor here, unless the ion can leave its site behind, and this form at −1 is at most metastable."], "note_on_the_runs": "A run of rough relaxations has up to four, with the time of all and the steps of the longest.", "run_times": ["rough r²SCAN relaxations of a search, in our DFT code, 21 runs (156 atoms): 107 to 1,811 s each on 4 vCPUs (AMD EPYC, Intel Xeon).", "relaxations with a learned potential, and not DFT (156 atoms): 4 s on one shared H100.", "r²SCAN relaxation and single point, in our DFT code, 2 runs (156 atoms): 165 to 210 s each on 8 vCPUs (AMD EPYC).", "single points in HSE06, DD-PBE0, HISS, with the search for lower states, in our DFT code, 2 runs (156 atoms): 39 to 43 s each on one H100.", "HSE06 relaxation and single point, in our DFT code, 2 runs (156 atoms): 36 s each on one H100.", "r²SCAN force constants by finite differences, in our DFT code, 3 runs (156 atoms): 212 to 246 s each on 8 vCPUs (AMD EPYC, Intel Xeon).", "the molecule Cl₂ in each method, with its modes, in our DFT code (2 atoms): 453 s on 8 vCPUs (Intel Xeon).", "the molecule O₂ in each method, in our DFT code (2 atoms): 50 s on one H200.", "single point with r²SCAN, then GW, in our DFT code (156 atoms): 39 s on one H100.", "single point with r²SCAN, then the RPA, in our DFT code, 2 runs (156 atoms): 80 to 95 s each on one H100.", "rough r²SCAN relaxations of a search, in our DFT code (156 atoms): 44 s on 8 vCPUs (AMD EPYC).", "r²SCAN relaxation and single point, in our DFT code (156 atoms): 13 s on one H200.", "single points in HSE06, DD-PBE0, HISS, with the search for lower states, in our DFT code (156 atoms): 42 s on one H200.", "HSE06 relaxation and single point, in our DFT code (156 atoms): 19 s on one H200.", "single points in r²SCAN, HSE06, DD-PBE0, HISS, with the search for lower states, in our DFT code (156 atoms): 111 s on one H200.", "single points in HSE06, with the search for lower states, in our DFT code (156 atoms): 31 s on one H200."]}